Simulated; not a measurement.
{"formula": "ScPdSb", "space_group": "F-43m", "property": "dielectric response", "method": {"name": "r²SCAN perturbation theory, at 0 K", "program": "dft"}, "notes": ["In our tests on crystals that have gaps under 1.5 eV and no Pb or Bi, the electronic permittivity was up to 40% off.", "The indices and the reflectance, at normal incidence, hold well below the gap and above the vibrations, and the polarisability is by Clausius and Mossotti's relation.", "The listed frequencies are harmonic, at Γ and transverse, with each degenerate set given once. Stability away from Γ wasn't calculated.", "The static permittivity is for a cell that keeps its shape, so it leaves out any part from a piezoelectric strain.", "The values leave out spin–orbit coupling."], "caution": "Some of these results are doubtful; see the notes after them.", "structure": {"cell": {"a": 6.342}, "sites": [["Sc", "4a", 0, 0, 0], ["Pd", "4c", 0.25, 0.25, 0.25], ["Sb", "4b", 0.5, 0.5, 0.5]], "relaxed_in": "r²SCAN", "starting_structure": "a calculated one from the Materials Project"}, "values": {"static_permittivity": 19.4, "electronic_permittivity": 16.2, "ionic_permittivity": 3.15, "refractive_index": 4.03, "principal_refractive_indices": [4.026, 4.026, 4.026], "birefringence": 0.0, "reflectance_below_the_gap": 0.363, "electronic_polarisability_Å3_per_formula_unit": 12.7, "static_permittivity_tensor": [[19.4, 0, 0], [0, 19.4, 0], [0, 0, 19.4]], "electronic_permittivity_tensor": [[16.2, 0, 0], [0, 16.2, 0], [0, 0, 16.2]], "born_charges_e": [{"site": "Sc", "mean": 2.27}, {"site": "Pd", "mean": -2.45}, {"site": "Sb", "mean": 0.19}], "infrared_active_frequencies_cm-1": [168, 213], "permittivity_that_each_adds": [0.66, 2.5], "other_optical_frequencies_cm-1": [], "highest_polar_longitudinal_frequency_cm-1": 230}, "ground_state": {"method": "r²SCAN", "program": "dft", "energy_above_hull_meV_per_atom": 0, "magnetic_order": "none"}, "notes_on_the_results": {"notes": ["The k-mesh may be coarse for the vibrations. It wasn't refined further, since a small error in their forces would change the static permittivity by under 4%.", "The least direct gap is only 1.23 eV in r²SCAN, whose gaps are usually too narrow, so the electronic permittivity and the figures that follow from it may be too large. In our tests r²SCAN's ε∞ was 7% above measurement in GaAs, but 29% in Cu₂O, whose band edge has d states.", "Of the 3.15 that the ions add to the mean permittivity, 2.50 comes from the vibration at 213 cm⁻¹ (kinetic energy 83% Sc and 11% Pd) and 0.66 from that at 168 cm⁻¹ (50% Pd and 50% Sb). The polar vibrations' mean frequency, weighted by what each adds and taken over inverse squares, is 201 cm⁻¹.", "The lowest optical vibration's kinetic energy is 50% Pd and 50% Sb, and the highest one's 83% Sc and 11% Pd.", "The remaining notes are on the crystal's structure and ground state.", "Without spin–orbit coupling, a narrow gap in r²SCAN of a compound of Sb, Te, Hg or Tl can be too wide as well as too narrow."], "on_the_method": {"known_error": "In our tests against measurements, in r²SCAN, electronic permittivities over 5, in transition metals' compounds, were typically 16% too high (12 crystals), and static ones under 20 in those compounds were 13% off (10, mostly measured at room temperature)."}}, "run_times": {"this_property": ["r²SCAN DFPT Γ-point phonons, permittivity and Born charges with their ground state (3 atoms, 7×7×7 k-mesh, 7×7×7 k-mesh for the density and further k-points of its own for the field's response): 25 s on 4 vCPUs (AMD EPYC)."]}}